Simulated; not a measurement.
{"formula": "Mg2InTaN4", "space_group": "I-42m", "property": "large polarons", "method": {"name": "r²SCAN, by Fröhlich's model and Feynman's solution of it, from the band masses, the Born charges and the vibrations at Γ", "program": "dft", "known_error": "In our tests on six simple semiconductors and halides, the electrons' coupling lay within 20% of the value that follows from measurements in five (listed by Devreese, arXiv:cond-mat/0004497) and was half of it in CuCl (whose measured phonon we took from memory), and holes, edges of d or f bands and compounds of Pb, Bi or Po weren't tested."}, "notes": ["Spin–orbit coupling is left out. Where an edge is made of the levels of In or Ta, other than s levels, it can change that carrier's mass severalfold, and the other values change with the mass.", "Masses are in electron masses, at the polar phonons' energy from each band edge, and α is the Fröhlich coupling. The model leaves out short-range forces, which can trap a carrier whatever its α.", "Here k is in the reciprocal vectors of the cell that is given.", "The remaining notes are on the crystal's structure and ground state.", "The gap in r²SCAN is typically 20 to 30% too narrow, by our tests."], "structure": {"cell": {"a": 4.803, "c": 9.515}, "sites": [["Mg", "4d", 0, 0.5, 0.25], ["In", "2a", 0, 0, 0], ["Ta", "2b", 0, 0, 0.5], ["N", "8i", 0.2306, 0.2306, 0.3781]], "relaxed_in": "r²SCAN", "starting_structure": "a calculated one from the Alexandria database"}, "values": {"electron_frohlich_coupling": 1.15, "electron_polaron_binding_meV": 92, "electron_polaron_mass_m_e": 0.92, "hole_frohlich_coupling": null, "hole_polaron_binding_meV": null, "hole_polaron_mass_m_e": null, "mean_longitudinal_polar_phonon_meV": 78}, "ground_state": {"method": "r²SCAN", "program": "dft", "energy_above_hull_meV_per_atom": 66, "magnetic_order": "none"}, "notes_on_the_results": {"notes": ["ε∞ is 5.28 and ε₀ is 9.85, and 1/ε∞ − 1/ε₀, as a mean over directions, is 0.0878. The longitudinal polar modes that screen most lie between 45 and 97 meV.", "Electrons, at a point near k = (0, 0, 0.11): the conductivity mass is 0.72, and α uses ⟨√m⟩² = 0.93. Summed over the polar modes, α is 1.15, and with a mean phonon of 78 meV the length √(ħ/2mω) is 7.2 Å. The polaron is bound by 91.6 meV, and its mass is 0.92. With the band's anisotropy, the coupling adds to the polaron's mass, to first order, as α = 1.37 would in a round band. By direction and band, the masses run from about 0.56 to 4.0 or more, so one mass stands for them only roughly.", "Holes, at the zone-boundary point k = (0.5, 0.5, 0): by our interpolation, one of their bands is flat, or curves the other way, in some direction, so no mass is given, and the model isn't applied.", "Each band within 0.12 eV of an edge is calculated out to 0.4 Å⁻¹ from it, and interpolated smoothly between the calculated directions. The conductivity mass is from the carriers' mean squared speed in those bands, by Boltzmann's weights. Their kT is set to two fifths of the phonons' energy, so that a parabolic band's current would be carried at that energy.", "For the coupling and the range of masses, a band is taken as a parabola in each direction, which understates α and the polaron's mass where it flattens further out. Where it doesn't reach the phonons' energy, the parabola is fitted where it comes nearest to that, and is rough. In the coupling, a split-off band counts by its Boltzmann factor at 300 K, or is left out if it's over 0.04 eV away and flat in some direction. A polaron's mass is the conductivity mass times the factor that Feynman's whole solution gives for the ellipsoid that best fits its band."]}, "run_times": {"this_property": ["r²SCAN DFPT Γ-point phonons, permittivity and Born charges with their ground state (8 atoms, 128 k-points, further k-points of its own for the field's response): 28 s on 16 vCPUs (Intel Xeon).", "r²SCAN single point with band energies, 6 runs (8 atoms, 75 k-points): from 5 s (bands at 1 k-point) to 11 s (bands at 50 k-points) on 4 vCPUs (Intel Xeon), summing to 45 s.", "r²SCAN single point with band energies (8 atoms, 75 k-points, bands at 169 k-points): 22 s on 4 vCPUs (Intel Xeon).", "Together these used 12 vCPU-minutes."]}}